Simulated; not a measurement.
{"formula": "Ir5CuGa4", "space_group": "P4/mmm", "property": "optical response and colour of a metal", "method": {"name": "r²SCAN", "program": "dft", "known_error": "In our tests on 21 metals, its reflectance near 633 nm missed the measured one by 4 percentage points in the median, but by 19 to 28 in copper, TiN and AuAl₂, and in an earlier test by 38 in VN."}, "notes": ["The spectrum is that of independent particles, without local fields or spin–orbit coupling. The free electrons' damping isn't calculated, but taken as 0.1 eV. The transitions between bands are smeared by 0.1 eV, and their lifetimes, which would smooth peaks and dips, are left out.", "A reflectance is a flat surface's at normal incidence, and the colour is that of its mirror reflection in daylight. They and ε are means over polarisations. The film is free-standing and has that mean ε, and the sunlight is AM1.5G. The sphere is far smaller than the wavelength, and a value for a range is a mean over photon energy.", "The lowest plasmon is taken as the first energy at which ε₁ rises through zero with an ε₂ under 2, or under 5 if that zero is sharp. The strongest peak of energy loss can lie far higher. Over 8 eV ε₁ often grazes zero, so the plasmon can be many eV wide, and another zero could have counted. Its energy hasn't been tested against measurement."], "structure": {"cell": {"a": 3.018, "c": 14.966}, "sites": [["Ir", "1a", 0, 0, 0], ["Ir", "2g", 0, 0, 0.2], ["Ir", "2g", 0, 0, 0.3997], ["Cu", "1d", 0.5, 0.5, 0.5], ["Ga", "2h", 0.5, 0.5, 0.1022], ["Ga", "2h", 0.5, 0.5, 0.3078]], "relaxed_in": "r²SCAN", "starting_structure": "a calculated one from the Alexandria database"}, "values": {"unscreened_plasma_energy_of_free_electrons_eV": 5.02, "least_unscreened_plasma_energy_over_polarisations_eV": 3.9, "polarisation_of_plasmon_and_onset": "across c", "lowest_plasmon_eV": 20.53, "interband_onset_eV": null, "reflectance_percent": {"450 nm": 46, "550 nm": 48, "633 nm": 51, "650 nm": 52}, "permittivity_at_633_nm": {"ε1": 0.88, "ε2": 18}, "interband_ε2": {"0.5 eV": 27, "0.75 eV": 25, "1 eV": 30, "1.25 eV": 25, "1.5 eV": 21, "2 eV": 17, "3 eV": 15, "5 eV": 7.2}, "colour_CIELAB": {"L*": 75, "a*": 2, "b*": 2, "C*": 3}, "sunlight_absorbed_by_an_opaque_piece_percent": 44, "daylight_through_a_10_nm_film_percent": 27, "width_of_hyperbolic_range_eV": 0.0, "absorption_of_a_small_sphere_in_water_um2_per_um3": {"400 to 700 nm": 15, "700 to 1350 nm": 6.1}, "mean_interband_ε2_from_800_to_2500_nm": 25}, "ground_state": {"method": "r²SCAN", "program": "dft", "energy_above_hull_meV_per_atom": 36, "magnetic_order": "none"}, "notes_on_the_results": {"notes": ["The free electrons' plasma energy is 5.02 eV (5.5 across c and 3.9 along c). The plasmon is given for light polarised across c, where the crystal conducts best. That polarisation's ε₁ first rises through zero at 1.46 eV, but with an ε₂ of 19 that is too damped to count as a plasmon. The lowest zero that is sharp, or has little loss, is the plasmon at 20.53 eV.", "For light polarised across c, the ε₂ of the transitions between bands is already over 1 at 0.3 eV, the lowest energy that is looked at, so no onset is given. A clear window, in which it stays under 1 just above the plasmon, is looked for only where the plasmon lies under 5 eV.", "At 633 nm, by axis, ε is 2.1 + 19i across c and −1.6 + 17i along c.", "The absorption of a small sphere of it in water has no strong, clear peak between 0.5 and 5 eV, but rises to 55 μm² per μm³ by 5 eV. The sphere's plasmon needs ε₁ near −3.5 and a small ε₂.", "From 1.47 eV to 2.11 eV, ε₁ is negative for one polarisation and positive for another, and that is the widest of several such stretches. But to count as hyperbolic it has to be larger in size than ε₂ in both, and no such range is 0.05 eV wide. Within that stretch it comes nearest at 1.76 eV, where ε is 2.7 + 19i across c and −3.3 + 20i along c."]}, "run_times": {"this_property": ["r²SCAN single point with independent-particle optics (10 atoms, 392 k-points, 147 bands, k·p interpolation between the k-points): 1.9 min on 4 vCPUs (AMD EPYC)."]}}